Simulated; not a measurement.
{"formula": "Bi2SiO5", "space_group": "Cmc2_1", "property": "point defect", "of": {"defect": "Al on Si's site"}, "method": {"name": "HSE06 supercell at one k-point, with the atoms held where r²SCAN left them after a search in PBEsol, and corrected for its size", "program": "VASP 6.6.1, with our DFT code for the band gap and the permittivities, and pydefect 0.10.1 for the correction", "known_error": "Only two deep acceptors' levels were checked, which were 0.06 and 0.13 eV deeper than measured; it binds localised holes less deeply than our study in r²SCAN, by up to 2 eV in the widest gaps."}, "notes": ["Charges from +3 to −1 were calculated, in a supercell of 64 atoms whose images lie 9.7 Å apart. There, at one mean-value k-point, away from Γ, VASP relaxed 13 defect structures with PBEsol, and then, with r²SCAN, the best at each charge that the defect held. A relaxation stops, often at its first step in the second functional, once it is predicted to gain under 4 meV more in the first or 8 meV in the second, and that gain is counted. One that runs out of steps may have up to 50 meV left. The size correction (after Kumagai and Oba) uses a static permittivity of 16 to 46 by axis.", "This Al has no valence electron left to give once the defect's charge is −1, so at +1 the further holes are on the host's atoms, some of which may have formed a new bond. Only the nearest neighbours are listed, so longer bonds may be left out.", "The remaining notes are on the crystal's structure and ground state.", "With spin–orbit coupling a gap in r²SCAN is usually too narrow, so it needn't be nearer the real one than the gap without."], "caution": "Some of these results are doubtful; see the notes after them.", "structure": {"cell": {"a": 15.236, "b": 5.49, "c": 5.34}, "sites": [["Bi", "8b", 0.1654, 0.2186, 0], ["Si", "4a", 0, 0.3223, 0.4382], ["O", "4a", 0, 0.4777, 0.7036], ["O", "8b", 0.0909, 0.1741, 0.4179], ["O", "8b", 0.2512, 0.4864, 0.2248]], "relaxed_in": "r²SCAN", "starting_structure": "a calculated one from the Materials Project"}, "values": {"host_band_gap_eV": 4.02, "stable_charges": [1, 0, -1], "further_charges_may_be_stable": true, "transition_levels": [{"charges": "+1/0", "above_valence_band_eV": 0.05, "below_conduction_band_eV": 3.97}, {"charges": "0/-1", "above_valence_band_eV": 0.4, "below_conduction_band_eV": 3.63}]}, "ground_state": {"method": "r²SCAN", "program": "our DFT code", "energy_above_hull_meV_per_atom": 11, "magnetic_order": "none"}, "notes_on_the_results": {"notes": ["VASP then ran HSE06 on three of the defect's structures and on the perfect cell, with the atoms held. Those are the states that were stable in r²SCAN or might become so, and the hybrid hasn't tested any other charge. The valence-band top is the perfect cell's highest level, moved by r²SCAN's step from its k-point to the true top, and the gap of 4.0 eV is HSE06's by our DFT code. These values leave out spin–orbit coupling, which narrows the ground state's gap by 0.35 eV.", "As the Fermi level rises through the gap, the defect's charge goes from +1 to 0, then −1. (+1/0) lies 0.05 eV above the valence-band top and 3.97 eV below the conduction-band bottom. (0/−1) lies 0.40 eV above the valence-band top and 3.63 eV below the conduction-band bottom.", "Counting from the valence-band top, the study from r²SCAN's energies, in the same gap, has (0/−1) at 0.63 eV. That study's energy at a charge of 0 isn't plain r²SCAN's, whose self-interaction tends to spread a carrier. The trapped hole's energy is taken from its orbital, as calculated in the same structure without that carrier.", "At a charge of −1, it has 4 O at 1.73 to 1.77 Å, where Si had 4 O at 1.61 to 1.67 Å. At a charge of 0, with one unpaired electron and 81% of the atoms' spin on four O and one Bi, it has 4 O at 1.74 to 1.77 Å, where Si had 4 O at 1.61 to 1.67 Å. At a charge of +1, it has 4 O at 1.69 to 1.77 Å, where Si had 4 O at 1.61 to 1.67 Å, and lies 0.3 Å off the site, and 2 O atoms have moved 0.7 to 0.8 Å off their sites.", "With self-interaction taken out, the study in r²SCAN traps a hole 0.63 eV from the valence-band top, at a charge of 0. Methods can differ by half an eV or more on such a carrier, even on one structure.", "No starting structure put a second hole into the first one's distortion, so a state with two may lie lower than any here, which would deepen its level or add one.", "The level (+1/0) lies so near the valence-band top that the charge +1 may not be stable. In the study in r²SCAN, the last hole at a charge of +1 is bound hardly more deeply, if at all, than one that traps itself in the perfect crystal, which gains 0.32 eV with its self-interaction avoided. So it may belong or pass to the host, and that charge may not be stable. In such a compound of Bi, HSE06's gap may be too wide as well as too narrow, and the levels' depths err with it.", "The remaining notes are on the crystal's structure and ground state.", "Without spin–orbit coupling, a wide gap in r²SCAN of an oxide of Bi is typically within about 10% of the measured edge of absorption."]}, "run_times": {"this_property": ["Our DFT code, HSE06 single point (16 atoms, 24 k-points): 20 s on 16 vCPUs (AMD EPYC).", "Our DFT code, r²SCAN single point with band energies (16 atoms, 100 k-points, bands at 4 k-points): 19 s on 4 vCPUs (AMD EPYC).", "Our DFT code, r²SCAN DFPT Γ-point phonons, permittivity and Born charges with their ground state (16 atoms, 36 k-points, 36-point k-mesh for the density and further k-points of its own for the field's response): 72 s on 4 vCPUs (AMD EPYC 9R05).", "Our DFT code, r²SCAN DFPT Γ-point phonons with their ground state (16 atoms, 200 k-points): 54 s on 16 vCPUs (AMD EPYC).", "pydefect, finite-size charge corrections, 21 runs: 2 to 4 s each on 4 vCPUs, summing to 59 s.", "Its runs, timed or not, include those on the perfect crystal, and the semilocal search for the defect's structures."]}}